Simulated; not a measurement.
{"material": "amorphous SiO₂/largely crystalline HfO₂ with an oxide layer of 50% Cs and 50% Sc", "family": "dipole layers between amorphous silica and largely crystalline hafnia", "design": {"dopant": "Cs", "codopant": "Sc", "share": 50}, "added_cations_1e14_per_cm2": {"Cs": 3.63, "Sc": 3.63}, "method": "Learned potentials made this structure. NEP89 quenched the two films, and PET-MAD relaxed them, and then, with every mass set to 25 u, melted the middle of the stack at 5000 K, held it at 3200 K for 4.5 ps, cooled it to 1400 K in 9 ps and then to 100 K, and relaxed it. r²SCAN at 500 eV (PAW, Γ point, dipole correction) then relaxed it for up to 12 steps, towards 0.12 eV/Å. Atoms tagged 0 stayed where the potentials put them, and those tagged 2 moved as one body. The undoped stacks' and crystalline oxides' values were calculated beforehand in the DFT code, with the same PAW files. A threshold shift is the vacuum step of a blank, which is the same stack with a layer of HfO₂, less this stack's.", "check_against_measurements": "This method missed its check: for six elements, differences between mean shifts were 0.32 V off, where 0.25 was allowed and predicting no change gives 0.44. That supports a large change's direction, and not its size. The other quantities are unchecked. No measured shift was compared for Cs. Measured with Sc alone, in other stacks: −0.05 V for a whole film of its oxide, with fixed charge taken out (Adachi et al., ECS Transactions 11(4), 157, 2007).", "limits": "There is no silicon channel, gate metal or fixed charge, and the layer was put at the interface by hand. The potentials have no explicit long-range electrostatics. PET-MAD's energies favour large dipoles more than r²SCAN's do, so it probably exaggerates differences between layers. The slab's free faces can set its gap. The melt's height is fixed by an assumed volume for each oxide, which the added thickness mostly repeats.", "note": "This is one small glass. Its step scatters from glass to glass by 0.6 to 1.2 V, depending on the layer, so only the mean of many is a prediction. A state's shares are as the DFT code divides it among the atoms, and another division would give other shares.", "zero_of_the_shifts": "The blank only adds HfO₂ to HfO₂, which should shift nothing, yet its vacuum step lies 0.26 ± 0.05 V from that of the stack with no layer, for an unknown cause. So the zero of these shifts is unsure by about that much, and those from the blank were mostly more negative than the measured ones.", "threshold_shift_of_all_cells_V": {"mean": -1.004, "standard_error": 0.094, "cells": 127, "mean_from_the_stack_with_no_layer": -0.738}, "r2SCAN": {"vacuum_step_hafnia_less_silica_eV": -0.181, "slab_gap_eV": 4.26, "highest_filled_state_shares": {"Si": 0.0, "O": 0.94, "Hf": 0.03, "Sc": 0.02, "Cs": 0.0}, "lowest_empty_state_shares": {"Si": 0.1, "O": 0.53, "Hf": 0.16, "Sc": 0.13, "Cs": 0.09}, "threshold_shift_V": -1.086, "largest_force_left_eV_per_angstrom": 0.095, "dopants": {"Cs": {"effective_coordination_number": 7.69, "oxygen_bond_angstrom": 3.225, "share_of_its_oxygens_on_Si": 0.54, "share_of_its_oxygens_on_Hf": 0.38}, "Sc": {"effective_coordination_number": 4.38, "oxygen_bond_angstrom": 2.048, "share_of_its_oxygens_on_Si": 0.21, "share_of_its_oxygens_on_Hf": 0.64}}, "Si_O_Si_bridges": 46, "oxygens_on_one_Si": 4, "O_O_bonds": 0}, "structure_from_the_learned_potentials": {"cell_angstrom": [10.5, 10.5, 30.0], "elements": "Si O Si O O O O O O Si O O Si O O O Si O O O Si O O O Si O O O O O Si O Si Si Si Si Si Si O O O O O Si Si O O O Si O O Si O Si Si O O Si O Si O O O O Si O O O O O Si O O O O Hf O O O O Hf O O Hf O Hf Hf O O O O O Hf O Hf O Hf O Hf Hf Hf O Hf O Hf O Hf O Hf O O Hf O O Hf O Hf O O O O O O Hf Hf Hf Hf O O O O Hf O O O O O O O O O Hf O O Sc O Cs O Sc O Sc Cs Cs O O O O Cs Sc O", "tags": "1101011001111011100000001111101011110001110010010010100110011011100100011222211212221212111121121112121222112221121122111211122112222222111122121111111111111111", "positions_angstrom": [[8.596, 5.268, 13.32], [8.585, 4.654, 14.76], [9.562, 9.841, 6.719], [10.011, 6.078, 12.997], [8.583, 8.67, 6.111], [0.204, 0.335, 11.028], [1.91, 1.808, 12.366], [3.155, 3.699, 8.274], [9.185, 4.072, 6.014], [3.286, 5.594, 11.743], [2.63, 0.532, 10.075], [0.179, 8.502, 12.355], [7.601, 8.329, 9.926], [2.905, 9.26, 8.007], [4.081, 8.971, 10.436], [6.149, 3.334, 10.511], [2.761, 9.479, 9.613], [1.441, 1.63, 7.71], [7.373, 2.01, 6.194], [2.531, 6.176, 7.724], [7.741, 3.559, 6.645], [5.068, 5.57, 8.004], [2.299, 7.861, 5.783], [6.284, 1.317, 8.465], [1.484, 1.368, 10.864], [1.264, 2.736, 9.998], [9.161, 8.71, 10.231], [8.29, 4.141, 12.137], [7.933, 0.411, 16.635], [8.574, 0.166, 7.736], [5.482, 1.242, 13.482], [7.752, 3.458, 8.301], [5.334, 9.462, 11.366], [7.014, 2.487, 9.366], [7.313, 2.945, 11.657], [0.076, 9.196, 10.891], [7.122, 0.737, 7.209], [2.515, 6.272, 6.106], [0.587, 4.054, 7.73], [2.107, 6.623, 12.199], [7.279, 6.306, 13.191], [3.356, 5.537, 10.127], [2.121, 0.061, 5.806], [1.067, 1.28, 6.141], [6.196, 6.827, 12.098], [4.037, 5.784, 5.63], [10.129, 0.573, 5.806], [1.387, 8.72, 10.051], [3.575, 5.255, 8.558], [0.416, 9.106, 7.231], [6.789, 2.144, 12.962], [7.108, 8.424, 6.81], [2.073, 2.985, 14.76], [5.492, 5.781, 6.443], [1.964, 9.177, 6.681], [6.659, 9.563, 10.422], [5.082, 0.309, 12.192], [1.657, 3.068, 8.446], [7.347, 8.009, 8.369], [2.773, 2.834, 13.328], [7.038, 6.993, 10.707], [6.373, 9.893, 6.65], [4.842, 5.936, 12.174], [2.915, 4.205, 12.465], [0.798, 7.136, 13.062], [0.985, 2.749, 5.432], [1.237, 5.369, 5.558], [8.07, 1.979, 10.541], [6.233, 7.219, 6.177], [6.572, 4.59, 6.117], [0.334, 4.105, 6.129], [5.697, 8.328, 12.492], [7.481, 9.488, 20.743], [2.321, 8.185, 22.748], [0.558, 3.252, 24.563], [4.07, 7.072, 23.034], [5.816, 5.665, 22.549], [9.291, 3.953, 18.849], [9.144, 9.346, 18.892], [7.574, 0.445, 24.5], [5.815, 0.137, 20.397], [4.066, 3.256, 24.561], [0.565, 0.443, 24.506], [4.064, 1.821, 23.036], [9.225, 6.818, 18.875], [0.57, 7.069, 23.041], [9.358, 5.436, 20.398], [7.562, 3.255, 24.559], [7.57, 4.328, 20.741], [0.507, 6.819, 20.858], [0.526, 9.533, 20.608], [5.897, 3.96, 18.832], [9.312, 4.404, 24.136], [2.285, 9.238, 18.876], [5.751, 5.421, 20.397], [2.308, 0.408, 22.551], [9.271, 0.126, 20.53], [0.588, 4.292, 20.562], [7.601, 2.884, 19.366], [2.312, 4.404, 24.136], [2.36, 0.087, 20.411], [5.814, 2.936, 22.741], [0.532, 8.122, 19.105], [4.063, 5.696, 24.502], [0.56, 1.818, 23.034], [4.076, 8.504, 24.563], [7.516, 8.046, 19.293], [0.551, 1.557, 20.864], [5.815, 4.406, 24.13], [7.57, 8.504, 24.561], [5.821, 8.188, 22.739], [4.001, 8.025, 18.876], [4.052, 4.267, 20.541], [9.313, 5.664, 22.555], [2.321, 5.401, 20.35], [9.243, 1.438, 19.004], [9.323, 9.657, 24.132], [9.324, 8.186, 22.747], [6.08, 1.445, 18.854], [4.155, 1.542, 20.802], [5.946, 9.374, 18.522], [0.575, 8.501, 24.568], [3.749, 8.048, 16.926], [4.081, 2.744, 19.065], [0.592, 2.726, 19.146], [7.565, 1.82, 23.03], [5.823, 9.654, 24.131], [7.557, 6.826, 20.9], [2.174, 6.735, 18.846], [5.818, 0.412, 22.549], [7.561, 5.697, 24.508], [7.57, 7.071, 23.035], [4.067, 0.445, 24.504], [2.311, 2.932, 22.751], [9.319, 0.411, 22.544], [2.306, 5.66, 22.553], [2.346, 1.436, 18.941], [4.294, 2.016, 17.109], [4.037, 6.779, 20.792], [5.859, 6.806, 18.888], [0.564, 5.693, 24.513], [2.322, 9.654, 24.136], [7.576, 1.572, 20.942], [9.312, 2.939, 22.743], [2.375, 1.721, 16.397], [5.808, 0.515, 14.86], [5.591, 4.762, 15.76], [0.452, 1.916, 17.16], [9.702, 0.214, 17.386], [1.236, 7.511, 14.552], [2.061, 8.701, 16.061], [9.716, 1.926, 14.148], [8.303, 8.577, 14.784], [2.255, 0.033, 15.565], [2.329, 3.906, 18.709], [4.155, 9.498, 20.461], [4.286, 2.322, 13.596], [0.393, 5.237, 16.404], [5.959, 0.486, 16.955], [0.316, 8.84, 17.111]]}, "structure_after_r2SCAN": {"cell_angstrom": [10.5, 10.5, 30.0], "elements": "Si O Si O O O O O O Si O O Si O O O Si O O O Si O O O Si O O O O O Si O Si Si Si Si Si Si O O O O O Si Si O O O Si O O Si O Si Si O O Si O Si O O O O Si O O O O O Si O O O O Hf O O O O Hf O O Hf O Hf Hf O O O O O Hf O Hf O Hf O Hf Hf Hf O Hf O Hf O Hf O Hf O O Hf O O Hf O Hf O O O O O O Hf Hf Hf Hf O O O O Hf O O O O O O O O O Hf O O Sc O Cs O Sc O Sc Cs Cs O O O O Cs Sc O", "tags": "1101011001111011100000001111101011110001110010010010100110011011100100011222211212221212111121121112121222112221121122111211122112222222111122121111111111111111", "positions_angstrom": [[8.555, 5.291, 13.277], [8.569, 4.645, 14.695], [9.562, 9.841, 6.719], [9.965, 6.096, 12.913], [8.583, 8.67, 6.111], [0.195, 0.343, 10.986], [1.924, 1.798, 12.324], [3.155, 3.699, 8.274], [9.185, 4.072, 6.014], [3.266, 5.619, 11.708], [2.631, 0.528, 10.05], [0.161, 8.515, 12.314], [7.594, 8.341, 9.919], [2.905, 9.26, 8.007], [4.073, 8.942, 10.403], [6.124, 3.324, 10.483], [2.755, 9.473, 9.605], [1.441, 1.63, 7.71], [7.373, 2.01, 6.194], [2.531, 6.176, 7.724], [7.741, 3.559, 6.645], [5.068, 5.57, 8.004], [2.299, 7.861, 5.783], [6.284, 1.317, 8.465], [1.485, 1.363, 10.838], [1.253, 2.737, 9.986], [9.151, 8.726, 10.202], [8.24, 4.189, 12.074], [7.911, 0.475, 16.385], [8.574, 0.166, 7.736], [5.446, 1.25, 13.366], [7.752, 3.458, 8.301], [5.317, 9.481, 11.316], [7.009, 2.486, 9.359], [7.293, 2.964, 11.63], [0.067, 9.207, 10.855], [7.122, 0.737, 7.209], [2.515, 6.272, 6.106], [0.587, 4.054, 7.73], [2.058, 6.623, 12.107], [7.238, 6.331, 13.18], [3.365, 5.575, 10.102], [2.121, 0.061, 5.806], [1.067, 1.28, 6.141], [6.167, 6.865, 12.089], [4.037, 5.784, 5.63], [10.129, 0.573, 5.806], [1.372, 8.724, 10.019], [3.575, 5.255, 8.558], [0.416, 9.106, 7.231], [6.779, 2.141, 12.915], [7.108, 8.424, 6.81], [2.06, 3.056, 14.661], [5.492, 5.781, 6.443], [1.964, 9.177, 6.681], [6.654, 9.581, 10.388], [5.036, 0.369, 12.044], [1.657, 3.068, 8.446], [7.347, 8.009, 8.369], [2.774, 2.855, 13.254], [7.027, 7.019, 10.708], [6.373, 9.893, 6.65], [4.806, 5.988, 12.157], [2.903, 4.211, 12.372], [0.768, 7.13, 12.989], [0.985, 2.749, 5.432], [1.237, 5.369, 5.558], [8.074, 1.999, 10.526], [6.233, 7.219, 6.177], [6.572, 4.59, 6.117], [0.334, 4.105, 6.129], [5.683, 8.375, 12.467], [7.452, 9.462, 20.451], [2.3, 8.166, 22.425], [0.537, 3.232, 24.24], [4.049, 7.052, 22.712], [5.795, 5.645, 22.226], [9.278, 3.948, 18.55], [9.102, 9.34, 18.593], [7.553, 0.425, 24.177], [5.796, 0.122, 20.107], [4.045, 3.236, 24.239], [0.544, 0.423, 24.183], [4.043, 1.801, 22.714], [9.205, 6.814, 18.566], [0.549, 7.049, 22.719], [9.339, 5.427, 20.084], [7.541, 3.235, 24.236], [7.555, 4.307, 20.437], [0.489, 6.809, 20.535], [0.517, 9.53, 20.263], [5.886, 3.965, 18.53], [9.291, 4.385, 23.814], [2.279, 9.238, 18.509], [5.745, 5.412, 20.081], [2.287, 0.388, 22.229], [9.238, 0.104, 20.224], [0.57, 4.286, 20.26], [7.59, 2.88, 19.064], [2.291, 4.384, 23.814], [2.342, 0.081, 20.078], [5.793, 2.916, 22.419], [0.508, 8.116, 18.791], [4.042, 5.676, 24.18], [0.539, 1.798, 22.712], [4.055, 8.484, 24.24], [7.499, 8.036, 18.994], [0.562, 1.537, 20.544], [5.794, 4.386, 23.808], [7.549, 8.485, 24.238], [5.8, 8.168, 22.417], [3.997, 8.014, 18.582], [4.044, 4.264, 20.242], [9.292, 5.645, 22.233], [2.303, 5.392, 20.034], [9.234, 1.437, 18.726], [9.302, 9.637, 23.81], [9.302, 8.166, 22.425], [6.056, 1.453, 18.588], [4.118, 1.525, 20.493], [5.932, 9.379, 18.232], [0.554, 8.481, 24.246], [3.822, 8.006, 16.625], [4.083, 2.744, 18.785], [0.568, 2.725, 18.862], [7.544, 1.801, 22.708], [5.802, 9.634, 23.809], [7.536, 6.802, 20.576], [2.147, 6.731, 18.52], [5.796, 0.392, 22.226], [7.54, 5.677, 24.186], [7.549, 7.052, 22.713], [4.046, 0.425, 24.182], [2.29, 2.913, 22.428], [9.298, 0.391, 22.222], [2.285, 5.64, 22.23], [2.342, 1.423, 18.588], [4.31, 2.029, 16.838], [4.018, 6.77, 20.455], [5.854, 6.796, 18.565], [0.543, 5.674, 24.191], [2.3, 9.634, 23.814], [7.556, 1.549, 20.626], [9.291, 2.919, 22.42], [2.372, 1.7, 16.234], [5.739, 0.406, 14.669], [5.43, 5.071, 15.712], [0.413, 1.916, 16.887], [9.69, 0.228, 17.109], [1.247, 7.466, 14.459], [2.092, 8.726, 15.889], [9.749, 1.978, 14.024], [8.281, 8.729, 14.522], [2.257, 0.044, 15.332], [2.32, 3.896, 18.42], [4.127, 9.49, 20.144], [4.286, 2.356, 13.51], [0.436, 5.217, 16.201], [5.937, 0.494, 16.723], [0.273, 8.873, 16.825]]}, "run_times": ["melt and quench of 2 cells with the learned potential PET-MAD, 64 runs (160 atoms): 2,066 to 4,854 s each on 4 vCPUs (AMD EPYC, Intel Xeon).", "r²SCAN relaxation, 127 runs (160 atoms): 124 to 1,353 s each on 16 vCPUs (AMD EPYC, Intel Xeon).", "HSE06 single point, 4 runs (160 atoms): 469 to 1,361 s each on 16 vCPUs (AMD EPYC, Intel Xeon)."]}